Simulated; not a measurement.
{"formula": "SnO2", "space_group": "P4_2/mnm", "property": "sound speeds, the Debye temperature, and rough estimates of the thermal conductivity", "method": {"name": "Christoffel's equation for sound, starting from the crystal as relaxed in vdW-DF2", "program": "VASP 6.6.1", "run_in": "vdW-DF2", "by_quantity": ["Debye temperature, longitudinal speed of sound, transverse speed of sound: vdW-DF2, from the elastic constants"], "in_general": "The elastic constants, from strained cells in the ground state's own method, give the speeds and the Debye temperature. Cahill's model gives the conductivity of a glass, and Slack's formula a rough one for the crystal, with no scattering calculated and the anharmonicity guessed from Poisson's ratio. In our test on 51 measured crystals, with r²SCAN's elastic constants, Slack's was typically off by a factor of 2.6, either way. The ground state's own program gives the stresses. Our own scripts fit the elastic constants to them, and apply the published formulas."}, "values": {"longitudinal_sound_speed_of_a_polycrystal_in_km/s": 6.32, "shear_sound_speed_of_a_polycrystal_in_km/s": 3.48, "Debye_mean_of_the_sound_speeds_in_km/s": 3.77, "highest_sound_speed_in_any_direction_in_km/s": 7.25, "lowest_sound_speed_in_any_direction_in_km/s": 2.17, "acoustic_impedance_of_a_polycrystal_in_MRayl": 40.0, "Debye_temperature_from_the_elastic_constants_in_K": 476, "least_lattice_thermal_conductivity_at_300_K_by_Cahill's_model_in_W/(m_K)": 1.12, "lattice_thermal_conductivity_at_300_K_by_Slack's_formula_in_W/(m_K)": 14.5}, "structure": {"cell": {"a": 4.897, "c": 3.298}, "sites": [["Sn", "2a", 0, 0, 0], ["O", "4f", 0.3066, 0.3066, 0]], "relaxed_in": "vdW-DF2", "starting_structure": "a measured one from the Crystallography Open Database"}, "notes_on_the_results": {"notes": ["Sound, from the elastic constants by VASP's vdW-DF2: in a polycrystal 6.32 km/s lengthwise and 3.48 in shear, from a bulk modulus of 151 GPa, a shear modulus of 76.8 GPa and a density of 6.33 g/cm³. Its acoustic impedance is 40.0 MRayl.", "The three waves' speeds in km/s are 5.42, 5.10 and 3.51 along a; 7.25, 3.51 and 3.51 along c. Over all directions they range from 2.17 to 7.25.", "Debye temperature: 476 K, from a mean speed of 3.77 km/s, which is over the single crystal's directions and weights the slowest waves most.", "Cahill's model gives 1.12 W/(m K) at 300 K for the conductivity that its lattice would have as a glass, which is roughly the least that it could have.", "Slack's formula gives 15 W/(m K) at 300 K, for 6 atoms in the primitive cell and a Grüneisen parameter of 1.67, which is only guessed from Poisson's ratio, 0.28. No scattering of phonons was calculated."]}, "run_times": {"this_calculation": ["The learned potential PET-OMat, finite-difference Hessian to precondition DFT's relaxation, 4 runs (6 atoms): 10 to 11 s each on 4 vCPUs (AMD EPYC), summing to 41 s.", "VASP, vdW-DF2 relaxation in a fixed cell for the elastic constants, 4 runs (6 atoms, 4,116 k-points): from 6.8 min (3 steps) to 25 min (5 steps) on 16 vCPUs (AMD EPYC), summing to 60 min.", "Together these used 16 vCPU-hours."]}}